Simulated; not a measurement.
{"formula": "SrCo3(P2O7)2", "space_group": "P2_1/c", "property": "a calculation that gave no result", "of": {"calculation": "magnetocrystalline anisotropy", "settings": {"functional": "r2SCAN", "self-consistent": false}}, "method": {"name": "magnetocrystalline anisotropy, for the crystal as relaxed in r²SCAN+U (U = 2.3 eV on Co)", "program": "dft"}, "notes": ["The remaining notes are on the crystal's structure and ground state.", "In our tests on oxides, the gap in r²SCAN with a U missed measured ones by 0.5 eV on average, and was about as often too wide as too narrow.", "r²SCAN+U can choose the wrong magnetic order, or give one to a crystal that really has none."], "structure": {"cell": {"a": 7.483, "b": 7.739, "c": 9.539, "beta": 112.11}, "sites": [["Sr", "2a", 0, 0, 0], ["Co", "2b", 0.5, 0, 0], ["Co", "4e", 0.3137, 0.1257, 0.4731], ["P", "4e", 0.1037, 0.0571, 0.7022], ["P", "4e", 0.3889, 0.704, 0.1941], ["O", "4e", 0.098, 0.5164, 0.8051], ["O", "4e", 0.122, 0.1784, 0.5843], ["O", "4e", 0.1832, 0.629, 0.179], ["O", "4e", 0.2295, 0.1161, 0.8642], ["O", "4e", 0.3438, 0.6242, 0.6125], ["O", "4e", 0.4735, 0.5776, 0.1134], ["O", "4e", 0.5003, 0.711, 0.3646]], "relaxed_in": "r²SCAN+U (U = 2.3 eV on Co)", "starting_structure": "a measured one from the Crystallography Open Database"}, "ground_state": {"method": "r²SCAN+U", "program": "dft", "energy_above_hull_meV_per_atom": 0, "magnetic_order": "antiferromagnetic"}, "notes_on_the_results": {"notes": ["The anisotropy is not settled, since the spins' response to spin–orbit coupling comes out unstable. An unstable response may be the method's fault, or the calculated collinear order may be no minimum."]}, "run_times": {"this_calculation": ["r²SCAN single point with force-theorem magnetic anisotropy, stopped by an error, 3 runs (44 atoms, 3×3×3 k-mesh, spin-polarised): 2.7 to 5.3 min each on 16 vCPUs (AMD EPYC), summing to 12 min."]}}